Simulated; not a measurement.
{"formula": "Ca3Ga2As4", "space_group": "Pnnm", "property": "refractive index and optical absorption", "method": {"name": "r²SCAN by independent particles, moved to HSE06's gap, without excitons, local fields, phonons or spin–orbit coupling", "program": "dft", "known_error": "In our tests on 54 crystals with direct gaps over 1.2 eV, it missed the refractive index measured below the gap by 3% on average, while Abbe numbers were about a quarter too high, and absorption near the edge was often only half the measured."}, "caution": "Some of these results are doubtful; see the notes after them.", "structure": {"cell": {"a": 6.591, "b": 15.734, "c": 4.156}, "sites": [["Ca", "2a", 0, 0, 0], ["Ca", "4g", 0.2853, 0.1966, 0], ["Ga", "4g", 0.1329, 0.4142, 0], ["As", "4g", 0.2432, 0.8343, 0], ["As", "4g", 0.2379, 0.5665, 0]], "relaxed_in": "r²SCAN", "starting_structure": "a calculated one from the Alexandria database"}, "values": {"refractive_index_at_long_wavelengths": 3.19, "electronic_permittivity": 10.2, "refractive_index_at_589_nm": 3.61, "refractive_index_at_589_nm_by_polarisation": {"along a": 3.4, "along b": 3.72, "along c": 3.69}, "birefringence_at_long_wavelengths": 0.135, "birefringence_at_589_nm": 0.318, "abbe_number": null, "onset_of_direct_absorption_at_1_per_μm_eV": 0.96, "onset_above_band_gap_eV": 0.12, "onset_of_direct_absorption_at_10_per_μm_eV": 2.51, "direct_absorption_at_589_nm_per_μm": 6.5, "efficiency_of_an_ideal_solar_cell_0.5_μm_thick_by_direct_absorption_percent": 24.2}, "ground_state": {"method": "r²SCAN", "program": "dft", "energy_above_hull_meV_per_atom": 0, "magnetic_order": "none"}, "notes_on_the_results": {"notes": ["Every transition is moved up by 0.25 eV, which makes the least direct gap 0.84 eV, as in HSE06. That is also its band gap.", "The transition across r²SCAN's least direct gap, at Γ, is allowed: its Kane energy 2|p|²/m is 1.82 eV, as a mean over polarisations (5.4 along a, 0.00 along b and 0.00 along c). Another strong transition lies only 0.06 eV higher, and isn't counted.", "Some polarisation reaches 1 per μm at 0.88 eV, and at 1.12 eV all of them do, a spread of 0.24 eV. By axis, it is first reached at 0.88 eV along a, 1.12 eV along b and 0.95 eV along c.", "Up to 8 eV, the mean ε₂, smoothed by 0.1 eV, has a peak of 17 at 3.5 eV.", "Light of 589 nm lies above the direct gap, so the index there is the real part of a complex one, which we haven't tested and which can change fast with the wavelength. The mean index rises by 0.3553 from 656 to 486 nm, for an Abbe number of 7.3, which doesn't count, since the crystal absorbs at or near those wavelengths.", "Sunlight (AM1.5G) offers 52.6 mA/cm² above the band gap of 0.84 eV, of which a film 500 nm thick on a mirror, with no reflection at its front, absorbs 48.0. With only the radiative loss of a perfect absorber with that gap, a film's efficiency would be 24.2%.", "Spin–orbit coupling, which is left out, narrows the band gap by 0.07 eV, and may move the onsets by as much.", "The onsets share the error of HSE06's gap. In our tests on 27 semiconductors to which it gave under 1 eV, HSE06 missed the measured gap by 0.2 eV on average.", "The remaining notes are on the crystal's structure and ground state.", "Learned potentials relaxed some other structures of this formula and put them higher, and DFT didn't calculate them, so one may still be lower.", "At its size, the gap in r²SCAN is typically 20 to 40% too narrow, by our tests, and can be under half the real one."]}, "run_times": {"this_property": ["HSE06 single point with band energies (18 atoms, 32 k-points, bands at 4 k-points): 40 s on 32 vCPUs (AMD EPYC).", "r²SCAN single point with independent-particle optics, 2 runs (18 atoms, 84 k-points): 37 s (1 k-point for the optics, 57 empty bands) and 16 min (110 empty bands, k·p interpolation between the k-points) on 4 vCPUs (AMD EPYC).", "Together these used 88 vCPU-minutes."]}}